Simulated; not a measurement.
{"formula": "Sc2ZrNi9", "space_group": "P6_3/mmc", "property": "orbital make-up of the electronic states", "method": {"name": "r²SCAN, with Löwdin's projections of the states", "program": "our DFT code", "known_error": "In our tests on 61 crystals, our DFT code and VASP agreed within 0.05 eV on a centre and 1 point on a share nine times in ten, but another choice of orbitals often changes a share by 10 to 60% of itself, and typically moves a centre by 0.1 eV, or by 0.3 for an early metal's d and 0.7 for a metal's p."}, "notes": ["Our DFT code projects the states on free atoms' orbitals, made orthogonal by Löwdin's method, and our own script averages over energy, so counts and shares are approximate.", "A shell's centre is the mean energy of the middle 80% of its filled states, over all its element's atoms, and its marks are the means around their 10% and 90% points. Its count includes its share of the bonds, so a formally empty shell has one too.", "Energies are from the Fermi level, and states are counted down to −12 eV, or −17 for Sc 3d and Zr 4d. A shell may have gaps between its marks, so its centre is a mean and needn't be a level. Weight in a distant band can pull a mark far out, and the centre too.", "Densities of states are of both spins, and are converged to about 5%, except beside narrow peaks and in dips. Those at the Fermi level are averaged over about 0.1 eV, so beside a steep edge they take in its tail.", "The rest of the states lies in shells that aren't named, such as most elements' outer s, or in no orbital, as between the atoms. Most metals' empty p shells aren't projected on, so their neighbours' counts and shares take in part of that weight.", "The d shell of Sc is wide enough to take in part of the neighbours' states, so its weight in the filled states and at the Fermi level can be too high."], "caution": "The crystal's structure or ground state is in some doubt; see the notes after the results.", "structure": {"cell": {"a": 4.763, "c": 15.711}, "sites": [["Sc", "4f", "1/3", "2/3", 0.0412], ["Zr", "2c", "1/3", "2/3", 0.25], ["Ni", "2a", 0, 0, 0], ["Ni", "2b", 0, 0, 0.25], ["Ni", "2d", "1/3", "2/3", 0.75], ["Ni", "12k", 0.1676, 0.3352, 0.6245]], "relaxed_in": "r²SCAN", "starting_structure": "a calculated one from the Alexandria database"}, "values": {"filled_shells": {"Sc 3d": {"electrons_per_atom": 1.9, "centre_eV": -2.4, "lower_mark_eV": -4.4, "upper_mark_eV": -0.6}, "Zr 4d": {"electrons_per_atom": 3.1, "centre_eV": -2.69, "lower_mark_eV": -4.9, "upper_mark_eV": -0.5}, "Ni 3d": {"electrons_per_atom": 8.8, "centre_eV": -2.1, "lower_mark_eV": -3.7, "upper_mark_eV": -0.6}}, "states_at_the_fermi_level_per_eV_per_atom": 0.84, "mean_states_per_eV_per_atom_in_ranges_from_the_fermi_level": {"−1.5 to 0 eV": 1.76, "−0.3 to 0 eV": 1.12, "0 to 0.3 eV": 0.68, "0 to 1.5 eV": 0.74}, "shares_at_the_fermi_level_percent": {"Ni 3d": 69, "Sc 3d": 8, "Zr 4d": 7, "the rest": 15}, "states_at_the_fermi_level_per_eV_per_atom_of_its_element": {"Sc 3d": 0.41, "Zr 4d": 0.75, "Ni 3d": 0.78}}, "ground_state": {"method": "r²SCAN", "program": "our DFT code", "energy_above_hull_meV_per_atom": 14, "magnetic_order": "ferromagnetic", "kind_of_order_is_decided_in_this_method": false}, "notes_on_the_results": {"notes": ["Within 1.5 eV of the Fermi level the density of states, per eV and atom and averaged over about 0.1 eV, is highest (2.83) at −1.05 eV. Within 1.5 eV of the Fermi level it is lowest (0.53) at +0.60 eV.", "The remaining notes are on the crystal's structure and ground state.", "The magnetic order is undecided, since the lowest states are too close to rank with confidence. DFT often gives a metal weak moments that the real one lacks, so this one's may not be real."]}, "run_times": {"this_property": ["Our DFT code, r²SCAN single point with density of states (24 atoms, 243 k-points, 1,280-point k-mesh for the density of states, spin-polarised): 3.2 min on 16 vCPUs (Intel Xeon)."]}}